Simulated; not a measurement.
{"formula": "La7Ir5", "space_group": "C2/m", "property": "Bader charges", "method": {"name": "r²SCAN, with Bader's analysis of the density", "program": "our DFT code", "known_error": "In our tests on over 100 crystals, our DFT code's and VASP's mean charges of an element differed by 0.01 e in the median, and by about 0.3 e at most, in perchlorates, where our DFT code's match a calculation with all the electrons."}, "notes": ["Sites are numbered by element in the order of the structure's list, and are given only where an element's atoms differ by 0.05 e or more.", "A Bader charge is not an oxidation state: in a salt it's usually smaller, and in an alloy it also counts how the atoms share the space.", "Our own script averages the atoms' charges, and gives any maximum of the density on a bond between two like atoms of a non-metal or metalloid to those atoms.", "Electrons between the atoms, as in an electride, count as an atom's unless the density has a maximum there.", "The values leave out spin–orbit coupling."], "structure": {"cell": {"a": 13.743, "b": 4.096, "c": 12.378, "beta": 105.55}, "sites": [["La", "2a", 0, 0, 0], ["La", "4i", 0.1545, 0, 0.5497], ["La", "4i", 0.2374, 0, 0.8604], ["La", "4i", 0.4554, 0, 0.7144], ["Ir", "2d", 0, 0.5, 0.5], ["Ir", "4i", 0.1964, 0, 0.3125], ["Ir", "4i", 0.3859, 0, 0.0765]], "relaxed_in": "r²SCAN", "starting_structure": "a calculated one from the Alexandria database"}, "values": {"mean_charges_e": {"La": 1.33, "Ir": -1.86}, "charges_of_unlike_sites_e": {"La1": 1.35, "La2": 1.33, "La3": 1.35, "La4": 1.29, "Ir1": -1.81, "Ir2": -1.92, "Ir3": -1.82}, "mean_basin_volumes_Å3": {"La": 24.1, "Ir": 33.3}}, "ground_state": {"method": "r²SCAN", "program": "our DFT code", "energy_above_hull_meV_per_atom": 9, "magnetic_order": "none"}, "run_times": {"this_property": ["Our DFT code, r²SCAN single point with Bader charges (12 atoms, 288 k-points): 23 s on 16 vCPUs (AMD EPYC)."]}}